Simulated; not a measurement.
{"series": "XPS shifts: single H atoms in oxygen vacancies in amorphous In–Ga–Zn oxides in which Zn is 5/6 of the cations", "what_changes": "how much of the rest is Ga, in place of In, and the rate of cooling where the members' names differ in it", "about": "These values are gathered from the members' own records, and the series may have further members that aren't given here. A pair of members is compared in the methods that have both. The methods disagree on it if two put it in opposite orders, each by more than any stated margin, and it's otherwise too close to tell if one is within that margin. Signs are counted likewise. A percentage is null where the mean size is within the margin. Agreement between methods doesn't show that they're right.", "quantities": [{"quantity": "the mean over a film of the O 1s shift of the most changed O within 4 Å at charge +1, with the hole, in eV", "methods_and_checks": ["Plane-wave PAW DFT in VASP 6.6.1, with the potentials In_d, Ga_d_GW, Zn, O and H, at 450 eV, in a periodic amorphous cell of about 72 metal atoms, made self-consistent at the one k-point (¼, ¼, ¼). Each run begins with a rough one in PBEsol, which in a charged cell gives a BRMIX warning, as it starts from neutral atoms. Every run is a single point at a structure that r²SCAN relaxed in our DFT code, in a cell that a learned potential had quenched. A defect's structure is a minimum from a search about one site. It needn't be the lowest there, nor its charge the stable one. The cell has one defect for about 100 O, and a uniform background cancels any charge. Its O are matched to the perfect film's by the least movement, which also names any vacant site, and a distance from the defect is from the nearest of that site and its H. r²SCAN and LAK are meta-GGAs, and HSE06 is a screened hybrid. A shift is a core electron's binding energy, as XPS sees it, less its element's mean in the perfect cell. An initial-state shift has no hole, and is that of the depth of r²SCAN's 1s level, for the metals too. A shift with the hole comes from the cost in total energy of taking an electron from one atom's O 1s, In 3d, Ga 2p or Zn 2p shell and out of the cell, while the valence electrons relax, without spin, and the atoms and the other core electrons are held. That cost less the 1s level's depth is set against its mean over eight O, or two atoms of that metal, drawn at random from the perfect cell, and the difference is added to the initial-state shift. A defect's cell is aligned with the perfect one on the levels of the half of the atoms that lie furthest from the defect. The atoms described are any hydroxyl's O, the nearest metal to any H on metal and, where electrons are trapped, the nearby metal or pair of metals whose spheres gain most s electrons in r²SCAN. Beside an H, those must also match the metals that hold the electrons in our DFT code. If that leaves no O or no metal, the most changed one is added, which is that within 4 Å whose 1s level the defect moves most, up or down. In, Ga and Zn count as bonded to O within 2.65, 2.35 and 2.5 Å, and to H within 2.45, 2.2 and 2.25, and H to O within 1.3. An initial-state shift can have the wrong sign beside a defect: in our first 450 or so defects, r²SCAN's hole added 0.4 to 1.0 eV at a hydroxyl, and took 0.3 to 1.0 eV from a metal with trapped electrons, 0.2 ± 0.1 from a hydride's metal and 0.1 ± 0.2 from an O beside a vacancy. Beside a charged defect that was alone, with no free carriers, the shifts would be roughly 0.2 eV higher for each positive charge and lower for each negative one, which can be 100% of them, and that isn't added. The few drawn atoms leave the zero of the shifts with a hole unsure by about 0.04 eV, or 8% of a shift of 0.5 eV. In five defects' cells, a cutoff of 600 eV or four k-points moved r²SCAN's shifts by at most 0.01 eV, or 2% of their mean size. Between gases, such shifts were within about 5% of those of PySCF with all electrons, though each metal had only two or three gases. No larger cell was tried, and no second code has repeated a film. Against hydroxyls' measured O 1s shifts in eight crystalline hydroxides and oxyhydroxides, r²SCAN's were 14% (0.16 eV) off on average, mostly too small, which passes our bar of 25%. LAK's and HSE06's were 12% off. In amorphous InGaZnO₄, ZnGa₂O₄ and ZnAl₂O₄, seven separations of O 1s from a metal's line, less the same in that metal's own oxide, were 92% (0.23 eV) off in r²SCAN, which misses that bar, though the sources themselves scatter by 0.1 to 0.3 eV. The shifts of metal–metal bonds in GaSe and InSe had the right sign and were 33% too small, but are too few for a test. No shift at a vacancy or a hydride was checked. Sites with no such form, which can be most of them, give no value. Two sites that lead to one form count once, and a quantity is over those that have it in all its methods. The methods share their atoms, so they can agree on a difference that is only the sample's scatter."], "members": [{"member": "In:Ga:Zn = 1:0:5, cooled at 30 K/ps", "note": "Over 19 values, with a standard error of about 0.09. In 2, the form leaves a lasting rearrangement of the film. In 2, the form lies over another that a wider search found at its site.", "r²SCAN": 0.08, "LAK": 0.09, "HSE06": 0.1}, {"member": "In:Ga:Zn = 0:1:5, cooled at 30 K/ps", "note": "Over 22 values, with a standard error of about 0.11. In 2, the form lies over another that a wider search found at its site. In 3, the form leaves a lasting rearrangement of the film.", "r²SCAN": 0.14, "LAK": 0.16, "HSE06": 0.15}], "agreement": {"margin": 0.16, "all methods": {"on_each_member's_sign": {"agree": 0, "disagree": 0, "too_close_to_tell": 2}, "on_each_pair's_order": {"agree": 0, "disagree": 0, "too_close_to_tell": 1}}, "LAK against r²SCAN": {"on_each_member's_sign": {"agree": 0, "disagree": 0, "too_close_to_tell": 2}, "on_each_pair's_order": {"agree": 0, "disagree": 0, "too_close_to_tell": 1}, "mean_difference": 0.015, "mean_absolute_difference_as_percent_of_the_mean_size": null, "mean_absolute_difference_in_changes_between_members_as_percent_of_their_mean_size": null}, "HSE06 against r²SCAN": {"on_each_member's_sign": {"agree": 0, "disagree": 0, "too_close_to_tell": 2}, "on_each_pair's_order": {"agree": 0, "disagree": 0, "too_close_to_tell": 1}, "mean_difference": 0.015, "mean_absolute_difference_as_percent_of_the_mean_size": null, "mean_absolute_difference_in_changes_between_members_as_percent_of_their_mean_size": null}}}, {"quantity": "the mean over a film of the O 1s shift of the most changed O within 4 Å at charge −1 (with two electrons trapped on metals), with the hole, in eV", "methods_and_checks": ["Plane-wave PAW DFT in VASP 6.6.1, with the potentials In_d, Ga_d_GW, Zn, O and H, at 450 eV, in a periodic amorphous cell of about 72 metal atoms, made self-consistent at the one k-point (¼, ¼, ¼). Each run begins with a rough one in PBEsol, which in a charged cell gives a BRMIX warning, as it starts from neutral atoms. Every run is a single point at a structure that r²SCAN relaxed in our DFT code, in a cell that a learned potential had quenched. A defect's structure is a minimum from a search about one site. It needn't be the lowest there, nor its charge the stable one. The cell has one defect for about 100 O, and a uniform background cancels any charge. Its O are matched to the perfect film's by the least movement, which also names any vacant site, and a distance from the defect is from the nearest of that site and its H. r²SCAN and LAK are meta-GGAs, and HSE06 is a screened hybrid. A shift is a core electron's binding energy, as XPS sees it, less its element's mean in the perfect cell. An initial-state shift has no hole, and is that of the depth of r²SCAN's 1s level, for the metals too. A shift with the hole comes from the cost in total energy of taking an electron from one atom's O 1s, In 3d, Ga 2p or Zn 2p shell and out of the cell, while the valence electrons relax, without spin, and the atoms and the other core electrons are held. That cost less the 1s level's depth is set against its mean over eight O, or two atoms of that metal, drawn at random from the perfect cell, and the difference is added to the initial-state shift. A defect's cell is aligned with the perfect one on the levels of the half of the atoms that lie furthest from the defect. The atoms described are any hydroxyl's O, the nearest metal to any H on metal and, where electrons are trapped, the nearby metal or pair of metals whose spheres gain most s electrons in r²SCAN. Beside an H, those must also match the metals that hold the electrons in our DFT code. If that leaves no O or no metal, the most changed one is added, which is that within 4 Å whose 1s level the defect moves most, up or down. In, Ga and Zn count as bonded to O within 2.65, 2.35 and 2.5 Å, and to H within 2.45, 2.2 and 2.25, and H to O within 1.3. An initial-state shift can have the wrong sign beside a defect: in our first 450 or so defects, r²SCAN's hole added 0.4 to 1.0 eV at a hydroxyl, and took 0.3 to 1.0 eV from a metal with trapped electrons, 0.2 ± 0.1 from a hydride's metal and 0.1 ± 0.2 from an O beside a vacancy. Beside a charged defect that was alone, with no free carriers, the shifts would be roughly 0.2 eV higher for each positive charge and lower for each negative one, which can be 100% of them, and that isn't added. The few drawn atoms leave the zero of the shifts with a hole unsure by about 0.04 eV, or 8% of a shift of 0.5 eV. In five defects' cells, a cutoff of 600 eV or four k-points moved r²SCAN's shifts by at most 0.01 eV, or 2% of their mean size. Between gases, such shifts were within about 5% of those of PySCF with all electrons, though each metal had only two or three gases. No larger cell was tried, and no second code has repeated a film. Against hydroxyls' measured O 1s shifts in eight crystalline hydroxides and oxyhydroxides, r²SCAN's were 14% (0.16 eV) off on average, mostly too small, which passes our bar of 25%. LAK's and HSE06's were 12% off. In amorphous InGaZnO₄, ZnGa₂O₄ and ZnAl₂O₄, seven separations of O 1s from a metal's line, less the same in that metal's own oxide, were 92% (0.23 eV) off in r²SCAN, which misses that bar, though the sources themselves scatter by 0.1 to 0.3 eV. The shifts of metal–metal bonds in GaSe and InSe had the right sign and were 33% too small, but are too few for a test. No shift at a vacancy or a hydride was checked. Sites with no such form, which can be most of them, give no value. Two sites that lead to one form count once, and a quantity is over those that have it in all its methods. The methods share their atoms, so they can agree on a difference that is only the sample's scatter."], "members": [{"member": "In:Ga:Zn = 1:0:5, cooled at 30 K/ps", "note": "Over 19 values, with a standard error of about 0.07. In 16, the form is shallow in r²SCAN, and may ionise in a larger cell. In 19, the form is of a sort that in HSE06 is almost never as stable as charge +1, except in Ga-rich films with no In. In 7, the form lies over another that a wider search found at its site. In 2, the form leaves a lasting rearrangement of the film."}, {"member": "In:Ga:Zn = 0:1:5, cooled at 30 K/ps", "note": "Over 25 values, with a standard error of about 0.10. In 12, the form is shallow in r²SCAN, and may ionise in a larger cell. In 12, the form lies over another that a wider search found at its site. In 25, the form is of a sort that in HSE06 is almost never as stable as charge +1, except in Ga-rich films with no In. In 1, the form relaxes to another structure in HSE06.", "r²SCAN": -0.31, "LAK": -0.32, "HSE06": -0.34}]}, {"quantity": "the mean over a film of the Zn 2p shift of a metal with a share of the trapped electrons at charge −1 (with two electrons trapped on metals), with the hole, in eV", "methods_and_checks": ["Plane-wave PAW DFT in VASP 6.6.1, with the potentials In_d, Ga_d_GW, Zn, O and H, at 450 eV, in a periodic amorphous cell of about 72 metal atoms, made self-consistent at the one k-point (¼, ¼, ¼). Each run begins with a rough one in PBEsol, which in a charged cell gives a BRMIX warning, as it starts from neutral atoms. Every run is a single point at a structure that r²SCAN relaxed in our DFT code, in a cell that a learned potential had quenched. A defect's structure is a minimum from a search about one site. It needn't be the lowest there, nor its charge the stable one. The cell has one defect for about 100 O, and a uniform background cancels any charge. Its O are matched to the perfect film's by the least movement, which also names any vacant site, and a distance from the defect is from the nearest of that site and its H. r²SCAN and LAK are meta-GGAs, and HSE06 is a screened hybrid. A shift is a core electron's binding energy, as XPS sees it, less its element's mean in the perfect cell. An initial-state shift has no hole, and is that of the depth of r²SCAN's 1s level, for the metals too. A shift with the hole comes from the cost in total energy of taking an electron from one atom's O 1s, In 3d, Ga 2p or Zn 2p shell and out of the cell, while the valence electrons relax, without spin, and the atoms and the other core electrons are held. That cost less the 1s level's depth is set against its mean over eight O, or two atoms of that metal, drawn at random from the perfect cell, and the difference is added to the initial-state shift. A defect's cell is aligned with the perfect one on the levels of the half of the atoms that lie furthest from the defect. The atoms described are any hydroxyl's O, the nearest metal to any H on metal and, where electrons are trapped, the nearby metal or pair of metals whose spheres gain most s electrons in r²SCAN. Beside an H, those must also match the metals that hold the electrons in our DFT code. If that leaves no O or no metal, the most changed one is added, which is that within 4 Å whose 1s level the defect moves most, up or down. In, Ga and Zn count as bonded to O within 2.65, 2.35 and 2.5 Å, and to H within 2.45, 2.2 and 2.25, and H to O within 1.3. An initial-state shift can have the wrong sign beside a defect: in our first 450 or so defects, r²SCAN's hole added 0.4 to 1.0 eV at a hydroxyl, and took 0.3 to 1.0 eV from a metal with trapped electrons, 0.2 ± 0.1 from a hydride's metal and 0.1 ± 0.2 from an O beside a vacancy. Beside a charged defect that was alone, with no free carriers, the shifts would be roughly 0.2 eV higher for each positive charge and lower for each negative one, which can be 100% of them, and that isn't added. The few drawn atoms leave the zero of the shifts with a hole unsure by about 0.04 eV, or 8% of a shift of 0.5 eV. In five defects' cells, a cutoff of 600 eV or four k-points moved r²SCAN's shifts by at most 0.01 eV, or 2% of their mean size. Between gases, such shifts were within about 5% of those of PySCF with all electrons, though each metal had only two or three gases. No larger cell was tried, and no second code has repeated a film. Against hydroxyls' measured O 1s shifts in eight crystalline hydroxides and oxyhydroxides, r²SCAN's were 14% (0.16 eV) off on average, mostly too small, which passes our bar of 25%. LAK's and HSE06's were 12% off. In amorphous InGaZnO₄, ZnGa₂O₄ and ZnAl₂O₄, seven separations of O 1s from a metal's line, less the same in that metal's own oxide, were 92% (0.23 eV) off in r²SCAN, which misses that bar, though the sources themselves scatter by 0.1 to 0.3 eV. The shifts of metal–metal bonds in GaSe and InSe had the right sign and were 33% too small, but are too few for a test. No shift at a vacancy or a hydride was checked. Sites with no such form, which can be most of them, give no value. Two sites that lead to one form count once, and a quantity is over those that have it in all its methods. The methods share their atoms, so they can agree on a difference that is only the sample's scatter."], "members": [{"member": "In:Ga:Zn = 1:0:5, cooled at 30 K/ps", "note": "Over 22 values, with a standard error of about 0.08. In 17, the form is shallow in r²SCAN, and may ionise in a larger cell. In 22, the form is of a sort that in HSE06 is almost never as stable as charge +1, except in Ga-rich films with no In. In 10, the form lies over another that a wider search found at its site. In 1, the form leaves a lasting rearrangement of the film.", "r²SCAN": 0.15, "LAK": 0.1, "HSE06": 0.1}, {"member": "In:Ga:Zn = 0:1:5, cooled at 30 K/ps", "note": "Over 31 values, with a standard error of about 0.06. In 15, the form is shallow in r²SCAN, and may ionise in a larger cell. In 16, the form lies over another that a wider search found at its site. In 31, the form is of a sort that in HSE06 is almost never as stable as charge +1, except in Ga-rich films with no In. In 1, the form relaxes to another structure in HSE06.", "r²SCAN": -0.05, "LAK": -0.09, "HSE06": -0.14}], "agreement": {"margin": 0.11, "all methods": {"on_each_member's_sign": {"agree": 0, "disagree": 0, "too_close_to_tell": 2}, "on_each_pair's_order": {"agree": 1, "disagree": 0}}, "LAK against r²SCAN": {"on_each_member's_sign": {"agree": 0, "disagree": 0, "too_close_to_tell": 2}, "on_each_pair's_order": {"agree": 1, "disagree": 0}, "mean_difference": -0.045, "mean_absolute_difference_as_percent_of_the_mean_size": null, "mean_absolute_difference_in_changes_between_members_as_percent_of_their_mean_size": 5.0}, "HSE06 against r²SCAN": {"on_each_member's_sign": {"agree": 0, "disagree": 0, "too_close_to_tell": 2}, "on_each_pair's_order": {"agree": 1, "disagree": 0}, "mean_difference": -0.07, "mean_absolute_difference_as_percent_of_the_mean_size": null, "mean_absolute_difference_in_changes_between_members_as_percent_of_their_mean_size": 20.0}}}, {"quantity": "the mean over a film of the Zn 2p shift of the nearest metal to an H on metal at charge +1, with the hole, in eV", "methods_and_checks": ["Plane-wave PAW DFT in VASP 6.6.1, with the potentials In_d, Ga_d_GW, Zn, O and H, at 450 eV, in a periodic amorphous cell of about 72 metal atoms, made self-consistent at the one k-point (¼, ¼, ¼). Each run begins with a rough one in PBEsol, which in a charged cell gives a BRMIX warning, as it starts from neutral atoms. Every run is a single point at a structure that r²SCAN relaxed in our DFT code, in a cell that a learned potential had quenched. A defect's structure is a minimum from a search about one site. It needn't be the lowest there, nor its charge the stable one. The cell has one defect for about 100 O, and a uniform background cancels any charge. Its O are matched to the perfect film's by the least movement, which also names any vacant site, and a distance from the defect is from the nearest of that site and its H. r²SCAN and LAK are meta-GGAs, and HSE06 is a screened hybrid. A shift is a core electron's binding energy, as XPS sees it, less its element's mean in the perfect cell. An initial-state shift has no hole, and is that of the depth of r²SCAN's 1s level, for the metals too. A shift with the hole comes from the cost in total energy of taking an electron from one atom's O 1s, In 3d, Ga 2p or Zn 2p shell and out of the cell, while the valence electrons relax, without spin, and the atoms and the other core electrons are held. That cost less the 1s level's depth is set against its mean over eight O, or two atoms of that metal, drawn at random from the perfect cell, and the difference is added to the initial-state shift. A defect's cell is aligned with the perfect one on the levels of the half of the atoms that lie furthest from the defect. The atoms described are any hydroxyl's O, the nearest metal to any H on metal and, where electrons are trapped, the nearby metal or pair of metals whose spheres gain most s electrons in r²SCAN. Beside an H, those must also match the metals that hold the electrons in our DFT code. If that leaves no O or no metal, the most changed one is added, which is that within 4 Å whose 1s level the defect moves most, up or down. In, Ga and Zn count as bonded to O within 2.65, 2.35 and 2.5 Å, and to H within 2.45, 2.2 and 2.25, and H to O within 1.3. An initial-state shift can have the wrong sign beside a defect: in our first 450 or so defects, r²SCAN's hole added 0.4 to 1.0 eV at a hydroxyl, and took 0.3 to 1.0 eV from a metal with trapped electrons, 0.2 ± 0.1 from a hydride's metal and 0.1 ± 0.2 from an O beside a vacancy. Beside a charged defect that was alone, with no free carriers, the shifts would be roughly 0.2 eV higher for each positive charge and lower for each negative one, which can be 100% of them, and that isn't added. The few drawn atoms leave the zero of the shifts with a hole unsure by about 0.04 eV, or 8% of a shift of 0.5 eV. In five defects' cells, a cutoff of 600 eV or four k-points moved r²SCAN's shifts by at most 0.01 eV, or 2% of their mean size. Between gases, such shifts were within about 5% of those of PySCF with all electrons, though each metal had only two or three gases. No larger cell was tried, and no second code has repeated a film. Against hydroxyls' measured O 1s shifts in eight crystalline hydroxides and oxyhydroxides, r²SCAN's were 14% (0.16 eV) off on average, mostly too small, which passes our bar of 25%. LAK's and HSE06's were 12% off. In amorphous InGaZnO₄, ZnGa₂O₄ and ZnAl₂O₄, seven separations of O 1s from a metal's line, less the same in that metal's own oxide, were 92% (0.23 eV) off in r²SCAN, which misses that bar, though the sources themselves scatter by 0.1 to 0.3 eV. The shifts of metal–metal bonds in GaSe and InSe had the right sign and were 33% too small, but are too few for a test. No shift at a vacancy or a hydride was checked. Sites with no such form, which can be most of them, give no value. Two sites that lead to one form count once, and a quantity is over those that have it in all its methods. The methods share their atoms, so they can agree on a difference that is only the sample's scatter."], "members": [{"member": "In:Ga:Zn = 1:0:5, cooled at 30 K/ps", "note": "Over 18 values, with a standard error of about 0.04. In 2, the form leaves a lasting rearrangement of the film. In 2, the form lies over another that a wider search found at its site.", "r²SCAN": 0.3, "LAK": 0.28, "HSE06": 0.31}, {"member": "In:Ga:Zn = 0:1:5, cooled at 30 K/ps", "note": "Over 12 values, with a standard error of about 0.08. In 2, the form lies over another that a wider search found at its site. In 1, the form leaves a lasting rearrangement of the film.", "r²SCAN": 0.34, "LAK": 0.31, "HSE06": 0.34}], "agreement": {"margin": 0.11, "all methods": {"on_each_member's_sign": {"agree": 2, "disagree": 0}, "on_each_pair's_order": {"agree": 0, "disagree": 0, "too_close_to_tell": 1}}, "LAK against r²SCAN": {"on_each_member's_sign": {"agree": 2, "disagree": 0}, "on_each_pair's_order": {"agree": 0, "disagree": 0, "too_close_to_tell": 1}, "mean_difference": -0.025, "mean_absolute_difference_as_percent_of_the_mean_size": 7.8, "mean_absolute_difference_in_changes_between_members_as_percent_of_their_mean_size": null}, "HSE06 against r²SCAN": {"on_each_member's_sign": {"agree": 2, "disagree": 0}, "on_each_pair's_order": {"agree": 0, "disagree": 0, "too_close_to_tell": 1}, "mean_difference": 0.005, "mean_absolute_difference_as_percent_of_the_mean_size": 1.6, "mean_absolute_difference_in_changes_between_members_as_percent_of_their_mean_size": null}}}, {"quantity": "the mean over a film of the Zn 2p shift of the nearest metal to an H on metal at charge −1 (with two electrons trapped on metals), with the hole, in eV", "methods_and_checks": ["Plane-wave PAW DFT in VASP 6.6.1, with the potentials In_d, Ga_d_GW, Zn, O and H, at 450 eV, in a periodic amorphous cell of about 72 metal atoms, made self-consistent at the one k-point (¼, ¼, ¼). Each run begins with a rough one in PBEsol, which in a charged cell gives a BRMIX warning, as it starts from neutral atoms. Every run is a single point at a structure that r²SCAN relaxed in our DFT code, in a cell that a learned potential had quenched. A defect's structure is a minimum from a search about one site. It needn't be the lowest there, nor its charge the stable one. The cell has one defect for about 100 O, and a uniform background cancels any charge. Its O are matched to the perfect film's by the least movement, which also names any vacant site, and a distance from the defect is from the nearest of that site and its H. r²SCAN and LAK are meta-GGAs, and HSE06 is a screened hybrid. A shift is a core electron's binding energy, as XPS sees it, less its element's mean in the perfect cell. An initial-state shift has no hole, and is that of the depth of r²SCAN's 1s level, for the metals too. A shift with the hole comes from the cost in total energy of taking an electron from one atom's O 1s, In 3d, Ga 2p or Zn 2p shell and out of the cell, while the valence electrons relax, without spin, and the atoms and the other core electrons are held. That cost less the 1s level's depth is set against its mean over eight O, or two atoms of that metal, drawn at random from the perfect cell, and the difference is added to the initial-state shift. A defect's cell is aligned with the perfect one on the levels of the half of the atoms that lie furthest from the defect. The atoms described are any hydroxyl's O, the nearest metal to any H on metal and, where electrons are trapped, the nearby metal or pair of metals whose spheres gain most s electrons in r²SCAN. Beside an H, those must also match the metals that hold the electrons in our DFT code. If that leaves no O or no metal, the most changed one is added, which is that within 4 Å whose 1s level the defect moves most, up or down. In, Ga and Zn count as bonded to O within 2.65, 2.35 and 2.5 Å, and to H within 2.45, 2.2 and 2.25, and H to O within 1.3. An initial-state shift can have the wrong sign beside a defect: in our first 450 or so defects, r²SCAN's hole added 0.4 to 1.0 eV at a hydroxyl, and took 0.3 to 1.0 eV from a metal with trapped electrons, 0.2 ± 0.1 from a hydride's metal and 0.1 ± 0.2 from an O beside a vacancy. Beside a charged defect that was alone, with no free carriers, the shifts would be roughly 0.2 eV higher for each positive charge and lower for each negative one, which can be 100% of them, and that isn't added. The few drawn atoms leave the zero of the shifts with a hole unsure by about 0.04 eV, or 8% of a shift of 0.5 eV. In five defects' cells, a cutoff of 600 eV or four k-points moved r²SCAN's shifts by at most 0.01 eV, or 2% of their mean size. Between gases, such shifts were within about 5% of those of PySCF with all electrons, though each metal had only two or three gases. No larger cell was tried, and no second code has repeated a film. Against hydroxyls' measured O 1s shifts in eight crystalline hydroxides and oxyhydroxides, r²SCAN's were 14% (0.16 eV) off on average, mostly too small, which passes our bar of 25%. LAK's and HSE06's were 12% off. In amorphous InGaZnO₄, ZnGa₂O₄ and ZnAl₂O₄, seven separations of O 1s from a metal's line, less the same in that metal's own oxide, were 92% (0.23 eV) off in r²SCAN, which misses that bar, though the sources themselves scatter by 0.1 to 0.3 eV. The shifts of metal–metal bonds in GaSe and InSe had the right sign and were 33% too small, but are too few for a test. No shift at a vacancy or a hydride was checked. Sites with no such form, which can be most of them, give no value. Two sites that lead to one form count once, and a quantity is over those that have it in all its methods. The methods share their atoms, so they can agree on a difference that is only the sample's scatter."], "members": [{"member": "In:Ga:Zn = 1:0:5, cooled at 30 K/ps", "note": "Over 16 values, with a standard error of about 0.07. In 14, the form is shallow in r²SCAN, and may ionise in a larger cell. In 16, the form is of a sort that in HSE06 is almost never as stable as charge +1, except in Ga-rich films with no In. In 5, the form lies over another that a wider search found at its site. In 2, the form leaves a lasting rearrangement of the film.", "r²SCAN": 0.19, "LAK": 0.17, "HSE06": 0.18}, {"member": "In:Ga:Zn = 0:1:5, cooled at 30 K/ps", "note": "Over 19 values, with a standard error of about 0.07. In 9, the form is shallow in r²SCAN, and may ionise in a larger cell. In 9, the form lies over another that a wider search found at its site. In 19, the form is of a sort that in HSE06 is almost never as stable as charge +1, except in Ga-rich films with no In. In 1, the form relaxes to another structure in HSE06.", "r²SCAN": 0.09, "LAK": 0.07, "HSE06": 0.05}], "agreement": {"margin": 0.1, "all methods": {"on_each_member's_sign": {"agree": 1, "disagree": 0, "too_close_to_tell": 1}, "on_each_pair's_order": {"agree": 0, "disagree": 0, "too_close_to_tell": 1}}, "LAK against r²SCAN": {"on_each_member's_sign": {"agree": 1, "disagree": 0, "too_close_to_tell": 1}, "on_each_pair's_order": {"agree": 0, "disagree": 0, "too_close_to_tell": 1}, "mean_difference": -0.02, "mean_absolute_difference_as_percent_of_the_mean_size": 14.3, "mean_absolute_difference_in_changes_between_members_as_percent_of_their_mean_size": null}, "HSE06 against r²SCAN": {"on_each_member's_sign": {"agree": 1, "disagree": 0, "too_close_to_tell": 1}, "on_each_pair's_order": {"agree": 0, "disagree": 0, "too_close_to_tell": 1}, "mean_difference": -0.025, "mean_absolute_difference_as_percent_of_the_mean_size": 17.9, "mean_absolute_difference_in_changes_between_members_as_percent_of_their_mean_size": null}}}, {"quantity": "the mean over a film of the change from the perfect film in the mean initial-state shift of the O within 4 Å of the defect at charge +1, in eV", "methods_and_checks": ["Plane-wave PAW DFT in VASP 6.6.1, with the potentials In_d, Ga_d_GW, Zn, O and H, at 450 eV, in a periodic amorphous cell of about 72 metal atoms, made self-consistent at the one k-point (¼, ¼, ¼). Each run begins with a rough one in PBEsol, which in a charged cell gives a BRMIX warning, as it starts from neutral atoms. Every run is a single point at a structure that r²SCAN relaxed in our DFT code, in a cell that a learned potential had quenched. A defect's structure is a minimum from a search about one site. It needn't be the lowest there, nor its charge the stable one. The cell has one defect for about 100 O, and a uniform background cancels any charge. Its O are matched to the perfect film's by the least movement, which also names any vacant site, and a distance from the defect is from the nearest of that site and its H. r²SCAN and LAK are meta-GGAs, and HSE06 is a screened hybrid. A shift is a core electron's binding energy, as XPS sees it, less its element's mean in the perfect cell. An initial-state shift has no hole, and is that of the depth of r²SCAN's 1s level, for the metals too. A shift with the hole comes from the cost in total energy of taking an electron from one atom's O 1s, In 3d, Ga 2p or Zn 2p shell and out of the cell, while the valence electrons relax, without spin, and the atoms and the other core electrons are held. That cost less the 1s level's depth is set against its mean over eight O, or two atoms of that metal, drawn at random from the perfect cell, and the difference is added to the initial-state shift. A defect's cell is aligned with the perfect one on the levels of the half of the atoms that lie furthest from the defect. The atoms described are any hydroxyl's O, the nearest metal to any H on metal and, where electrons are trapped, the nearby metal or pair of metals whose spheres gain most s electrons in r²SCAN. Beside an H, those must also match the metals that hold the electrons in our DFT code. If that leaves no O or no metal, the most changed one is added, which is that within 4 Å whose 1s level the defect moves most, up or down. In, Ga and Zn count as bonded to O within 2.65, 2.35 and 2.5 Å, and to H within 2.45, 2.2 and 2.25, and H to O within 1.3. An initial-state shift can have the wrong sign beside a defect: in our first 450 or so defects, r²SCAN's hole added 0.4 to 1.0 eV at a hydroxyl, and took 0.3 to 1.0 eV from a metal with trapped electrons, 0.2 ± 0.1 from a hydride's metal and 0.1 ± 0.2 from an O beside a vacancy. Beside a charged defect that was alone, with no free carriers, the shifts would be roughly 0.2 eV higher for each positive charge and lower for each negative one, which can be 100% of them, and that isn't added. The few drawn atoms leave the zero of the shifts with a hole unsure by about 0.04 eV, or 8% of a shift of 0.5 eV. In five defects' cells, a cutoff of 600 eV or four k-points moved r²SCAN's shifts by at most 0.01 eV, or 2% of their mean size. Between gases, such shifts were within about 5% of those of PySCF with all electrons, though each metal had only two or three gases. No larger cell was tried, and no second code has repeated a film. Against hydroxyls' measured O 1s shifts in eight crystalline hydroxides and oxyhydroxides, r²SCAN's were 14% (0.16 eV) off on average, mostly too small, which passes our bar of 25%. LAK's and HSE06's were 12% off. In amorphous InGaZnO₄, ZnGa₂O₄ and ZnAl₂O₄, seven separations of O 1s from a metal's line, less the same in that metal's own oxide, were 92% (0.23 eV) off in r²SCAN, which misses that bar, though the sources themselves scatter by 0.1 to 0.3 eV. The shifts of metal–metal bonds in GaSe and InSe had the right sign and were 33% too small, but are too few for a test. No shift at a vacancy or a hydride was checked. Sites with no such form, which can be most of them, give no value. Two sites that lead to one form count once, and a quantity is over those that have it in all its methods. The methods share their atoms, so they can agree on a difference that is only the sample's scatter."], "members": [{"member": "In:Ga:Zn = 1:0:5, cooled at 30 K/ps", "note": "Over 19 values, with a standard error of about 0.03. In 2, the form leaves a lasting rearrangement of the film. In 2, the form lies over another that a wider search found at its site.", "r²SCAN": 0.09}, {"member": "In:Ga:Zn = 0:1:5, cooled at 30 K/ps", "note": "Over 22 values, with a standard error of about 0.03. In 2, the form lies over another that a wider search found at its site. In 3, the form leaves a lasting rearrangement of the film.", "r²SCAN": 0.1}]}, {"quantity": "the mean over a film of the change from the perfect film in the mean initial-state shift of the O within 4 Å of the defect at charge −1 (with two electrons trapped on metals), in eV", "methods_and_checks": ["Plane-wave PAW DFT in VASP 6.6.1, with the potentials In_d, Ga_d_GW, Zn, O and H, at 450 eV, in a periodic amorphous cell of about 72 metal atoms, made self-consistent at the one k-point (¼, ¼, ¼). Each run begins with a rough one in PBEsol, which in a charged cell gives a BRMIX warning, as it starts from neutral atoms. Every run is a single point at a structure that r²SCAN relaxed in our DFT code, in a cell that a learned potential had quenched. A defect's structure is a minimum from a search about one site. It needn't be the lowest there, nor its charge the stable one. The cell has one defect for about 100 O, and a uniform background cancels any charge. Its O are matched to the perfect film's by the least movement, which also names any vacant site, and a distance from the defect is from the nearest of that site and its H. r²SCAN and LAK are meta-GGAs, and HSE06 is a screened hybrid. A shift is a core electron's binding energy, as XPS sees it, less its element's mean in the perfect cell. An initial-state shift has no hole, and is that of the depth of r²SCAN's 1s level, for the metals too. A shift with the hole comes from the cost in total energy of taking an electron from one atom's O 1s, In 3d, Ga 2p or Zn 2p shell and out of the cell, while the valence electrons relax, without spin, and the atoms and the other core electrons are held. That cost less the 1s level's depth is set against its mean over eight O, or two atoms of that metal, drawn at random from the perfect cell, and the difference is added to the initial-state shift. A defect's cell is aligned with the perfect one on the levels of the half of the atoms that lie furthest from the defect. The atoms described are any hydroxyl's O, the nearest metal to any H on metal and, where electrons are trapped, the nearby metal or pair of metals whose spheres gain most s electrons in r²SCAN. Beside an H, those must also match the metals that hold the electrons in our DFT code. If that leaves no O or no metal, the most changed one is added, which is that within 4 Å whose 1s level the defect moves most, up or down. In, Ga and Zn count as bonded to O within 2.65, 2.35 and 2.5 Å, and to H within 2.45, 2.2 and 2.25, and H to O within 1.3. An initial-state shift can have the wrong sign beside a defect: in our first 450 or so defects, r²SCAN's hole added 0.4 to 1.0 eV at a hydroxyl, and took 0.3 to 1.0 eV from a metal with trapped electrons, 0.2 ± 0.1 from a hydride's metal and 0.1 ± 0.2 from an O beside a vacancy. Beside a charged defect that was alone, with no free carriers, the shifts would be roughly 0.2 eV higher for each positive charge and lower for each negative one, which can be 100% of them, and that isn't added. The few drawn atoms leave the zero of the shifts with a hole unsure by about 0.04 eV, or 8% of a shift of 0.5 eV. In five defects' cells, a cutoff of 600 eV or four k-points moved r²SCAN's shifts by at most 0.01 eV, or 2% of their mean size. Between gases, such shifts were within about 5% of those of PySCF with all electrons, though each metal had only two or three gases. No larger cell was tried, and no second code has repeated a film. Against hydroxyls' measured O 1s shifts in eight crystalline hydroxides and oxyhydroxides, r²SCAN's were 14% (0.16 eV) off on average, mostly too small, which passes our bar of 25%. LAK's and HSE06's were 12% off. In amorphous InGaZnO₄, ZnGa₂O₄ and ZnAl₂O₄, seven separations of O 1s from a metal's line, less the same in that metal's own oxide, were 92% (0.23 eV) off in r²SCAN, which misses that bar, though the sources themselves scatter by 0.1 to 0.3 eV. The shifts of metal–metal bonds in GaSe and InSe had the right sign and were 33% too small, but are too few for a test. No shift at a vacancy or a hydride was checked. Sites with no such form, which can be most of them, give no value. Two sites that lead to one form count once, and a quantity is over those that have it in all its methods. The methods share their atoms, so they can agree on a difference that is only the sample's scatter."], "members": [{"member": "In:Ga:Zn = 1:0:5, cooled at 30 K/ps", "note": "Over 19 values, with a standard error of about 0.02. In 16, the form is shallow in r²SCAN, and may ionise in a larger cell. In 19, the form is of a sort that in HSE06 is almost never as stable as charge +1, except in Ga-rich films with no In. In 7, the form lies over another that a wider search found at its site. In 2, the form leaves a lasting rearrangement of the film.", "r²SCAN": -0.06}, {"member": "In:Ga:Zn = 0:1:5, cooled at 30 K/ps", "note": "Over 25 values, with a standard error of about 0.02. In 12, the form is shallow in r²SCAN, and may ionise in a larger cell. In 12, the form lies over another that a wider search found at its site. In 25, the form is of a sort that in HSE06 is almost never as stable as charge +1, except in Ga-rich films with no In. In 1, the form relaxes to another structure in HSE06.", "r²SCAN": -0.11}]}, {"quantity": "the mean over a film of the change from the perfect film in the number of the cell's O with an initial-state shift of over +0.8 eV at charge +1", "methods_and_checks": ["Plane-wave PAW DFT in VASP 6.6.1, with the potentials In_d, Ga_d_GW, Zn, O and H, at 450 eV, in a periodic amorphous cell of about 72 metal atoms, made self-consistent at the one k-point (¼, ¼, ¼). Each run begins with a rough one in PBEsol, which in a charged cell gives a BRMIX warning, as it starts from neutral atoms. Every run is a single point at a structure that r²SCAN relaxed in our DFT code, in a cell that a learned potential had quenched. A defect's structure is a minimum from a search about one site. It needn't be the lowest there, nor its charge the stable one. The cell has one defect for about 100 O, and a uniform background cancels any charge. Its O are matched to the perfect film's by the least movement, which also names any vacant site, and a distance from the defect is from the nearest of that site and its H. r²SCAN and LAK are meta-GGAs, and HSE06 is a screened hybrid. A shift is a core electron's binding energy, as XPS sees it, less its element's mean in the perfect cell. An initial-state shift has no hole, and is that of the depth of r²SCAN's 1s level, for the metals too. A shift with the hole comes from the cost in total energy of taking an electron from one atom's O 1s, In 3d, Ga 2p or Zn 2p shell and out of the cell, while the valence electrons relax, without spin, and the atoms and the other core electrons are held. That cost less the 1s level's depth is set against its mean over eight O, or two atoms of that metal, drawn at random from the perfect cell, and the difference is added to the initial-state shift. A defect's cell is aligned with the perfect one on the levels of the half of the atoms that lie furthest from the defect. The atoms described are any hydroxyl's O, the nearest metal to any H on metal and, where electrons are trapped, the nearby metal or pair of metals whose spheres gain most s electrons in r²SCAN. Beside an H, those must also match the metals that hold the electrons in our DFT code. If that leaves no O or no metal, the most changed one is added, which is that within 4 Å whose 1s level the defect moves most, up or down. In, Ga and Zn count as bonded to O within 2.65, 2.35 and 2.5 Å, and to H within 2.45, 2.2 and 2.25, and H to O within 1.3. An initial-state shift can have the wrong sign beside a defect: in our first 450 or so defects, r²SCAN's hole added 0.4 to 1.0 eV at a hydroxyl, and took 0.3 to 1.0 eV from a metal with trapped electrons, 0.2 ± 0.1 from a hydride's metal and 0.1 ± 0.2 from an O beside a vacancy. Beside a charged defect that was alone, with no free carriers, the shifts would be roughly 0.2 eV higher for each positive charge and lower for each negative one, which can be 100% of them, and that isn't added. The few drawn atoms leave the zero of the shifts with a hole unsure by about 0.04 eV, or 8% of a shift of 0.5 eV. In five defects' cells, a cutoff of 600 eV or four k-points moved r²SCAN's shifts by at most 0.01 eV, or 2% of their mean size. Between gases, such shifts were within about 5% of those of PySCF with all electrons, though each metal had only two or three gases. No larger cell was tried, and no second code has repeated a film. Against hydroxyls' measured O 1s shifts in eight crystalline hydroxides and oxyhydroxides, r²SCAN's were 14% (0.16 eV) off on average, mostly too small, which passes our bar of 25%. LAK's and HSE06's were 12% off. In amorphous InGaZnO₄, ZnGa₂O₄ and ZnAl₂O₄, seven separations of O 1s from a metal's line, less the same in that metal's own oxide, were 92% (0.23 eV) off in r²SCAN, which misses that bar, though the sources themselves scatter by 0.1 to 0.3 eV. The shifts of metal–metal bonds in GaSe and InSe had the right sign and were 33% too small, but are too few for a test. No shift at a vacancy or a hydride was checked. Sites with no such form, which can be most of them, give no value. Two sites that lead to one form count once, and a quantity is over those that have it in all its methods. The methods share their atoms, so they can agree on a difference that is only the sample's scatter."], "members": [{"member": "In:Ga:Zn = 1:0:5, cooled at 30 K/ps", "note": "Over 19 values, with a standard error of about 0.11. In 2, the form leaves a lasting rearrangement of the film. In 2, the form lies over another that a wider search found at its site.", "r²SCAN": 0.32}, {"member": "In:Ga:Zn = 0:1:5, cooled at 30 K/ps", "note": "Over 22 values, with a standard error of about 0.17. In 2, the form lies over another that a wider search found at its site. In 3, the form leaves a lasting rearrangement of the film.", "r²SCAN": 0.82}]}, {"quantity": "the mean over a film of the change from the perfect film in the number of the cell's O with an initial-state shift of over +0.8 eV at charge −1 (with two electrons trapped on metals)", "methods_and_checks": ["Plane-wave PAW DFT in VASP 6.6.1, with the potentials In_d, Ga_d_GW, Zn, O and H, at 450 eV, in a periodic amorphous cell of about 72 metal atoms, made self-consistent at the one k-point (¼, ¼, ¼). Each run begins with a rough one in PBEsol, which in a charged cell gives a BRMIX warning, as it starts from neutral atoms. Every run is a single point at a structure that r²SCAN relaxed in our DFT code, in a cell that a learned potential had quenched. A defect's structure is a minimum from a search about one site. It needn't be the lowest there, nor its charge the stable one. The cell has one defect for about 100 O, and a uniform background cancels any charge. Its O are matched to the perfect film's by the least movement, which also names any vacant site, and a distance from the defect is from the nearest of that site and its H. r²SCAN and LAK are meta-GGAs, and HSE06 is a screened hybrid. A shift is a core electron's binding energy, as XPS sees it, less its element's mean in the perfect cell. An initial-state shift has no hole, and is that of the depth of r²SCAN's 1s level, for the metals too. A shift with the hole comes from the cost in total energy of taking an electron from one atom's O 1s, In 3d, Ga 2p or Zn 2p shell and out of the cell, while the valence electrons relax, without spin, and the atoms and the other core electrons are held. That cost less the 1s level's depth is set against its mean over eight O, or two atoms of that metal, drawn at random from the perfect cell, and the difference is added to the initial-state shift. A defect's cell is aligned with the perfect one on the levels of the half of the atoms that lie furthest from the defect. The atoms described are any hydroxyl's O, the nearest metal to any H on metal and, where electrons are trapped, the nearby metal or pair of metals whose spheres gain most s electrons in r²SCAN. Beside an H, those must also match the metals that hold the electrons in our DFT code. If that leaves no O or no metal, the most changed one is added, which is that within 4 Å whose 1s level the defect moves most, up or down. In, Ga and Zn count as bonded to O within 2.65, 2.35 and 2.5 Å, and to H within 2.45, 2.2 and 2.25, and H to O within 1.3. An initial-state shift can have the wrong sign beside a defect: in our first 450 or so defects, r²SCAN's hole added 0.4 to 1.0 eV at a hydroxyl, and took 0.3 to 1.0 eV from a metal with trapped electrons, 0.2 ± 0.1 from a hydride's metal and 0.1 ± 0.2 from an O beside a vacancy. Beside a charged defect that was alone, with no free carriers, the shifts would be roughly 0.2 eV higher for each positive charge and lower for each negative one, which can be 100% of them, and that isn't added. The few drawn atoms leave the zero of the shifts with a hole unsure by about 0.04 eV, or 8% of a shift of 0.5 eV. In five defects' cells, a cutoff of 600 eV or four k-points moved r²SCAN's shifts by at most 0.01 eV, or 2% of their mean size. Between gases, such shifts were within about 5% of those of PySCF with all electrons, though each metal had only two or three gases. No larger cell was tried, and no second code has repeated a film. Against hydroxyls' measured O 1s shifts in eight crystalline hydroxides and oxyhydroxides, r²SCAN's were 14% (0.16 eV) off on average, mostly too small, which passes our bar of 25%. LAK's and HSE06's were 12% off. In amorphous InGaZnO₄, ZnGa₂O₄ and ZnAl₂O₄, seven separations of O 1s from a metal's line, less the same in that metal's own oxide, were 92% (0.23 eV) off in r²SCAN, which misses that bar, though the sources themselves scatter by 0.1 to 0.3 eV. The shifts of metal–metal bonds in GaSe and InSe had the right sign and were 33% too small, but are too few for a test. No shift at a vacancy or a hydride was checked. Sites with no such form, which can be most of them, give no value. Two sites that lead to one form count once, and a quantity is over those that have it in all its methods. The methods share their atoms, so they can agree on a difference that is only the sample's scatter."], "members": [{"member": "In:Ga:Zn = 1:0:5, cooled at 30 K/ps", "note": "Over 19 values, with a standard error of about 0.09. In 16, the form is shallow in r²SCAN, and may ionise in a larger cell. In 19, the form is of a sort that in HSE06 is almost never as stable as charge +1, except in Ga-rich films with no In. In 7, the form lies over another that a wider search found at its site. In 2, the form leaves a lasting rearrangement of the film.", "r²SCAN": 0.05}, {"member": "In:Ga:Zn = 0:1:5, cooled at 30 K/ps", "note": "Over 25 values, with a standard error of about 0.18. In 12, the form is shallow in r²SCAN, and may ionise in a larger cell. In 12, the form lies over another that a wider search found at its site. In 25, the form is of a sort that in HSE06 is almost never as stable as charge +1, except in Ga-rich films with no In. In 1, the form relaxes to another structure in HSE06.", "r²SCAN": -0.24}]}]}